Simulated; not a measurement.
{"molecule": "NbMe4", "what": "How tetramethylniobium ionises, takes up an electron and breaks into ions, in the gas", "formula": "C4H12Nb", "ligands": {"Me": "methyl"}, "about": "Each species is calculated as one molecule in vacuum, in its lowest form found. Molecules are chosen to fill series, and some have never been made.", "series": ["The ions of MMe4, in the gas", "The ions of NbX4, in the gas", "The ions of NbMeₙ, in the gas", "Ions by the loss of Me from MMe4, in the gas", "Ions by the loss of X from NbX4, in the gas", "Ions by the loss of Me from NbMeₙ, in the gas"], "method": {"program": "PySCF 2.15.1, with density fitting. Our own code converges most of its orbitals, by direct minimisation, moves the atoms, and does some of its sums in a faster order.", "structures": "Relaxed in ωB97X-D3(BJ) and def2-TZVP (def2-SVP on C and H past 12 atoms), with core potentials beyond Kr, and with diffuse s and p functions for an anion. Differences of its forces gave the harmonic vibrations. Hirshfeld's charges and spins rest on spherical, spin-restricted Hartree–Fock atoms in their ground configurations, with fractional fillings.", "search": "A neutral's shapes, conformers and spins were searched with the learned potential OrbMol-v2, and then with DFT. Each ion was relaxed in its likely spins, first in def2-SVP, from the neutral's structure, from forms that the potential proposed and, with up to 8 atoms, from stretched and bent ones. It's the lowest form that any start reached, even if its bonds changed. Other isomers weren't searched for, and may lie lower.", "energies": "Differences of single points on those structures, with all electrons and scalar relativity (X2C), in x2c-TZVPPall with diffuse s, p and d functions (on H, x2c-TZVPall with a diffuse s). Each electronic state is the lowest found in ωB97X-D3(BJ), and the other methods start from it. Open shells are unrestricted, and so is a singlet where that was found to lower it. The main method is ωB97M-V, whose VV10 term is added after convergence, and B2GP-PLYP is a double hybrid. Each species has the spin that is lowest in ωB97M-V, unless all three other functionals put another lower. PBE0, and r²SCAN more so, tend to spread a hole or an extra electron too widely, which makes such ions too stable. An anion counts only if it holds its electron, in ωB97M-V and at its own structure, since the energy of one that doesn't depends on the basis.", "CCSD(T)": "On BHandHLYP's determinant of the same state, in x2c-QZVPPall with diffuse s to f functions (on H, x2c-TZVPPall with diffuse s and p). The empty orbitals are cut to the natural ones with fillings over about 10⁻⁴, and MP2 adds the rest. The valence is correlated, with the outer core of groups 1 to 12 and the filled d shell of groups 13 and 14. It isn't extrapolated to a complete basis.", "shared_terms": "Every method's value includes the same spin–orbit shift, from two-component X2C with Boettger's screening, in a split-valence basis, with 30% exact and 70% non-collinear Slater exchange, whose spin part is scaled where a transition metal's spin would otherwise change. In tests that scaling itself lowered a state by up to 0.14 eV (2% of an ionisation energy), and which states had it isn't recorded. The shift can also miss much of a degenerate level's lowering, which matters most in small radicals of heavy metals. Adiabatic values and thresholds are for 0 K, with the same unscaled zero-point energies. Vertical ones have none. An affinity is positive where the anion lies below the neutral.", "neutrals_whose_search_was_refined_in_PBE0-D3(BJ)_in_dft": ["NbMe4", "CH3"]}, "checks_against_measurements": ["On 24 measured vertical ionisation energies of transition metals' compounds (d⁰ and d¹⁰ halides and oxides, metallocenes and two carbonyls), ωB97M-V is off by a mean of 0.22 eV (2.3%), which passes the limit of 5% that was set beforehand, as do its trends. It had no case like this one, so this counts as unchecked.", "On 23 measured adiabatic ionisation energies of transition metals' compounds (small oxides, carbonyls, Cp compounds and three monofluorides), ωB97M-V is off by a mean of 0.22 eV (2.9%), which passes the limit of 5% that was set beforehand, as do its trends. It had no case like this one, so this counts as unchecked.", "On 36 measured adiabatic electron affinities of transition metals' compounds (mostly oxides and carbonyls, with only two halides), ωB97M-V is off by a mean of 0.20 eV (9.8%), which passes the limit of 12% that was set beforehand, as do its trends. It had no case like this one, so this counts as unchecked.", "On 14 measured vertical detachment energies (two thirds of them of metal halides' closed-shell anions), ωB97M-V is off by a mean of 0.13 eV (2.7%), but that is too few to judge. It gave no value for 1 more. Its mean signed error is -2.0%, and its largest is 0.22 eV. Its differences between related molecules are 17% off, and 5 of the 5 that are clearly not zero have the right sign. The other methods' mean errors are PBE0-D3(BJ) 11.1% on 14, r²SCAN-D4 15.0% on 14, B2GP-PLYP-D3(BJ) 5.4% on 14, CCSD(T) 1.2% on 14.", "On 16 measured thresholds of dissociative ionisation (of halomethanes, three hydrides and three carbonyls), ωB97M-V is off by a mean of 0.25 eV (2.1%), which passes the limit of 3% that was set beforehand, as do its trends. It had no case like this one, so this counts as unchecked.", "Vertical affinities and the other thresholds have no check of their own."], "check_of_the_search": "120 of these molecules, of up to 25 atoms, were drawn at random and calculated again from other starts, with twice the search. Of 63 main-group ones, 59 kept their ionisation energies and adiabatic affinity within 0.05 eV (about 0.5% of an ionisation energy), and in 1 a value changed by over 0.2 eV or only one search found the ion. Of 57 with a transition metal, 54 kept their ionisation energies and adiabatic affinity within 0.05 eV (about 0.5% of an ionisation energy), and in none a value changed by over 0.2 eV or only one search found the ion.", "check_in_a_second_code": "Psi4 1.11 repeated ωB97M-V's single points for 56 small molecules drawn at random, from its own first guess and with no search for the electronic state. Of 99 adiabatic ionisation energies and affinities, 88 agree within 0.02 eV (about 0.2% of an ionisation energy, or 1% of an affinity), and 9 differ by over 0.1 eV. In 8 of those Psi4's total energies are the higher, as they would be if it stopped in a higher state. The median difference is 0.3 meV. ", "ionisation": {"vertical_ionisation_energy": {"eV": {"ωB97M-V": 6.51, "PBE0-D3(BJ)": 6.42, "r²SCAN-D4": 6.26, "B2GP-PLYP-D3(BJ)": 6.37, "CCSD(T)": 6.47}, "agreement": "They agree on its sign, and span 0.25 eV (4% of ωB97M-V's).", "of_which_eV": {"spin–orbit": 0.0}}, "adiabatic_ionisation_energy": {"eV": {"ωB97M-V": 6.22, "PBE0-D3(BJ)": 6.1, "r²SCAN-D4": 5.99, "B2GP-PLYP-D3(BJ)": 6.09, "CCSD(T)": 6.2}, "agreement": "They agree on its sign, and span 0.23 eV (4% of ωB97M-V's).", "of_which_eV": {"zero-point": 0.04, "spin–orbit": 0.0}}, "the_ion's_relaxation_from_the_neutral's_structure_in_ωB97M-V_eV": -0.34, "the_orbital_that_is_emptied_in_ωB97M-V": {"percent_on": {"Nb 4d": 87, "H 1s": 10}, "rms_radius_Å": 1.4, "without_that_electron_it_is_a": "singlet"}}, "attachment": {"vertical_electron_affinity": {"eV": {"ωB97M-V": 0.35, "PBE0-D3(BJ)": 0.36, "r²SCAN-D4": 0.34, "B2GP-PLYP-D3(BJ)": 0.3, "CCSD(T)": 0.38}, "agreement": "They agree on its sign, and span 0.08 eV (23% of ωB97M-V's).", "of_which_eV": {"spin–orbit": 0.0}}, "adiabatic_electron_affinity": {"eV": {"ωB97M-V": 0.74, "PBE0-D3(BJ)": 0.68, "r²SCAN-D4": 0.66, "B2GP-PLYP-D3(BJ)": 0.66, "CCSD(T)": 0.77}, "agreement": "They agree on its sign, and span 0.11 eV (15% of ωB97M-V's).", "of_which_eV": {"zero-point": 0.06, "spin–orbit": 0.0}}, "anion's_vertical_detachment_energy": {"eV": {"ωB97M-V": 1.01, "PBE0-D3(BJ)": 0.97, "r²SCAN-D4": 0.92, "B2GP-PLYP-D3(BJ)": 0.93, "CCSD(T)": 1.02}, "agreement": "They agree on its sign, and span 0.10 eV (10% of ωB97M-V's).", "of_which_eV": {"spin–orbit": 0.0}}, "the_ion's_relaxation_from_the_neutral's_structure_in_ωB97M-V_eV": -0.33, "the_extra_electron's_orbital_in_the_relaxed_anion_in_ωB97M-V": {"percent_on": {"Nb 4d": 89, "H 1s": 8}, "rms_radius_Å": 1.4, "without_that_electron_it_is_a": "doublet"}}, "breaking": {"a_threshold_is": "The least energy that an electron has to bring, for two parts at rest in their lowest forms. An ion can appear later than that, since no barrier or rate of breaking is calculated, and attachment happens only at the molecule's resonances, which aren't calculated either. A negative threshold means that the step gives out energy. To break a bond into neutrals or an ion pair, an electron usually has to excite the molecule first, which can take several eV more than the energy given. Only the breaks that are listed were calculated, and another, such as one within a ligand or the loss of H2 or HX, may need less.", "breaks": [{"parts": [{"species": "NbMe3", "name": "trimethylniobium", "spins": {"NbMe3": "triplet", "NbMe3⁺": "doublet", "NbMe3⁻": "quartet"}, "in_ωB97M-V_eV": {"adiabatic ionisation energy": 6.4, "adiabatic electron affinity": 0.71}}, {"species": "CH3", "name": "methyl radical", "spins": {"CH3": "doublet", "CH3⁺": "singlet", "CH3⁻": "singlet"}, "in_ωB97M-V_eV": {"adiabatic ionisation energy": 9.74, "adiabatic electron affinity": 0.05}}], "thresholds": [{"bond dissociation energy at 0 K": "NbMe4 → NbMe3 + CH3", "eV": {"ωB97M-V": 2.92, "PBE0-D3(BJ)": 2.83, "r²SCAN-D4": 2.73, "B2GP-PLYP-D3(BJ)": 2.88, "CCSD(T)": 2.88}, "agreement": "They agree on its sign, and span 0.19 eV (7% of ωB97M-V's).", "of_which_eV": {"zero-point": -0.15, "spin–orbit": 0.0}}, {"dissociative ionisation": "e⁻ + NbMe4 → NbMe3⁺ + CH3 + 2 e⁻", "eV": {"ωB97M-V": 9.32, "PBE0-D3(BJ)": 9.19, "r²SCAN-D4": 9.0, "B2GP-PLYP-D3(BJ)": 9.21, "CCSD(T)": 9.32}, "agreement": "They agree on its sign, and span 0.32 eV (3% of ωB97M-V's).", "of_which_eV": {"zero-point": -0.13, "spin–orbit": 0.0}, "dissociation_energy_of_NbMe4⁺_into_these_in_ωB97M-V_eV": 3.1}, {"dissociative ionisation": "e⁻ + NbMe4 → NbMe3 + CH3⁺ + 2 e⁻", "eV": {"ωB97M-V": 12.65, "PBE0-D3(BJ)": 12.82, "r²SCAN-D4": 12.88, "B2GP-PLYP-D3(BJ)": 12.66, "CCSD(T)": 12.69}, "agreement": "They agree on its sign, and span 0.23 eV (2% of ωB97M-V's).", "of_which_eV": {"zero-point": -0.11, "spin–orbit": 0.0}, "dissociation_energy_of_NbMe4⁺_into_these_in_ωB97M-V_eV": 6.43}, {"dissociative attachment": "e⁻ + NbMe4 → NbMe3⁻ + CH3", "eV": {"ωB97M-V": 2.21, "PBE0-D3(BJ)": 2.11, "r²SCAN-D4": 1.98, "B2GP-PLYP-D3(BJ)": 2.22, "CCSD(T)": 2.12}, "agreement": "They agree on its sign, and span 0.24 eV (11% of ωB97M-V's).", "of_which_eV": {"zero-point": -0.18, "spin–orbit": 0.0}, "dissociation_energy_of_NbMe4⁻_into_these_in_ωB97M-V_eV": 2.95}, {"dissociative attachment": "e⁻ + NbMe4 → NbMe3 + CH3⁻", "eV": {"ωB97M-V": 2.86, "PBE0-D3(BJ)": 2.9, "r²SCAN-D4": 2.86, "B2GP-PLYP-D3(BJ)": 2.93, "CCSD(T)": 2.83}, "agreement": "They agree on its sign, and span 0.10 eV (3% of ωB97M-V's).", "of_which_eV": {"zero-point": -0.18, "spin–orbit": 0.0}, "dissociation_energy_of_NbMe4⁻_into_these_in_ωB97M-V_eV": 3.6}, {"ion pair": "e⁻ + NbMe4 → NbMe3⁺ + CH3⁻ + e⁻", "eV": {"ωB97M-V": 9.26, "PBE0-D3(BJ)": 9.26, "r²SCAN-D4": 9.13, "B2GP-PLYP-D3(BJ)": 9.26, "CCSD(T)": 9.27}, "agreement": "They agree on its sign, and span 0.14 eV (2% of ωB97M-V's).", "of_which_eV": {"zero-point": -0.16, "spin–orbit": 0.0}}]}], "notes": ["In ωB97M-V the lowest dissociative ionisation here is e⁻ + NbMe4 → NbMe3⁺ + CH3 + 2 e⁻, at 9.32 eV. It's the lowest in the other methods too.", "In ωB97M-V the lowest dissociative attachment here is e⁻ + NbMe4 → NbMe3⁻ + CH3, at 2.21 eV. It's the lowest in the other methods too."]}, "structures": [{"species": "NbMe4", "spin": "doublet", "⟨S²⟩_in_ωB97M-V": 0.75, "in_ωB97X-D3(BJ)": {"parts": [{"part": "Nb", "count": 1, "Hirshfeld_charge_e": 0.76, "Hirshfeld_spin": 0.84}, {"part": "Me", "count": 4, "distances_Å": {"Nb–C": 2.142}, "Hirshfeld_charge_e": -0.19, "Hirshfeld_spin": 0.04}], "angles_degrees": {"C–Nb–C": [106, 111]}, "zero_point_energy_eV": 3.725, "atoms_Å": "Nb 0.000 0.000 0.000; C -0.002 -1.099 1.838; H -0.336 -2.148 1.742; H 0.963 -1.089 2.378; H -0.744 -0.571 2.472; C 1.422 -0.987 -1.262; H 2.459 -0.970 -0.881; H 1.403 -0.400 -2.204; H 1.161 -2.030 -1.516; C -1.947 0.034 -0.892; H -2.736 0.465 -0.249; H -1.991 0.530 -1.878; H -2.193 -1.037 -1.046; C 0.527 2.052 0.314; H -0.132 2.590 1.020; H 1.537 2.006 0.771; H 0.608 2.650 -0.611"}}, {"species": "NbMe4⁺", "spin": "singlet", "spins_relaxed": ["singlet", "triplet"], "starts_relaxed": {"by the learned potential": 36, "by DFT": 4}, "in_ωB97X-D3(BJ)": {"parts": [{"part": "Nb", "count": 1, "Hirshfeld_charge_e": 1.0}, {"part": "Me", "count": 4, "distances_Å": {"Nb–C": 2.073}, "Hirshfeld_charge_e": 0.0}], "angles_degrees": {"C–Nb–C": [109, 110]}, "zero_point_energy_eV": 3.764, "atoms_Å": "Nb 0.000 0.000 0.000; C -0.013 -0.996 1.818; H 0.621 -1.899 1.754; H 0.379 -0.337 2.614; H -1.045 -1.299 2.077; C 1.370 -0.900 -1.269; H 1.933 -1.680 -0.724; H 2.081 -0.145 -1.652; H 0.844 -1.365 -2.123; C -1.890 -0.085 -0.846; H -2.333 0.927 -0.893; H -1.823 -0.496 -1.870; H -2.544 -0.737 -0.239; C 0.534 1.980 0.302; H 0.617 2.185 1.385; H 1.507 2.190 -0.179; H -0.234 2.646 -0.132"}}, {"species": "NbMe4⁻", "spin": "triplet", "⟨S²⟩_in_ωB97M-V": 2.01, "spins_relaxed": ["singlet", "triplet"], "electronic_energies_of_other_low_spins_over_this_one_eV": {"singlet": {"ωB97M-V": 0.32, "PBE0-D3(BJ)": 0.36, "r²SCAN-D4": 0.41, "B2GP-PLYP-D3(BJ)": 0.35, "note": "This is a mixture of spins (⟨S²⟩ is 1.00 in ωB97M-V), so the pure singlet's gap may differ much. It's probably about twice as large."}}, "starts_relaxed": {"by the learned potential": 36, "by DFT": 4}, "in_ωB97X-D3(BJ)": {"parts": [{"part": "Nb", "count": 1, "Hirshfeld_charge_e": 0.53, "Hirshfeld_spin": 1.68}, {"part": "Me", "count": 4, "distances_Å": {"Nb–C": 2.237}, "Hirshfeld_charge_e": -0.38, "Hirshfeld_spin": 0.08}], "angles_degrees": {"C–Nb–C": [109, 110]}, "zero_point_energy_eV": 3.664, "atoms_Å": "Nb 0.000 0.000 0.000; C -0.063 -1.093 1.950; H -0.372 -2.155 1.830; H 0.923 -1.107 2.463; H -0.783 -0.634 2.663; C 1.473 -0.969 -1.375; H 2.506 -0.960 -0.965; H 1.521 -0.458 -2.362; H 1.225 -2.032 -1.584; C -2.030 -0.056 -0.937; H -2.811 0.395 -0.286; H -2.067 0.495 -1.902; H -2.362 -1.094 -1.153; C 0.619 2.119 0.360; H -0.085 2.661 1.028; H 1.621 2.186 0.837; H 0.678 2.708 -0.581"}}], "run_times": ["ωB97X-D3(BJ) relaxations of a neutral species, with its vibrations, and its single points in four functionals and with spin–orbit coupling, and its ions at that structure, its Hartree–Fock orbitals and its dipole in small fields, in PySCF (17 atoms): 1,288 s on 8 vCPUs (AMD EPYC).", "CCSD(T) in a quadruple-zeta basis, in PySCF, 12 runs (13 to 17 atoms): 336 to 4,514 s each on 16 vCPUs (AMD EPYC, Intel Xeon).", "search over the ions' shapes, conformers and spins, with the learned potential OrbMol-v2, 3 runs (4 to 17 atoms): 24 to 119 s each on 4 vCPUs (AMD EPYC).", "ωB97X-D3(BJ) relaxations of a cation, with its vibrations, and its single points in four functionals and with spin–orbit coupling, in PySCF (17 atoms): 536 s on 8 vCPUs (Intel Xeon).", "ωB97X-D3(BJ) relaxations of an anion, with its vibrations, and its single points in four functionals and with spin–orbit coupling, in PySCF (17 atoms): 915 s on 8 vCPUs (AMD EPYC).", "search over shapes, conformers and spins, with the learned potential OrbMol-v2 (13 atoms): 28 s on 4 vCPUs (AMD EPYC).", "ωB97X-D3(BJ) relaxations of a neutral species, with its vibrations, and its single points in four functionals and with spin–orbit coupling, and its ions at that structure, its Hartree–Fock orbitals and its dipole in small fields, in PySCF, 2 runs (4 to 13 atoms): 35 to 1,324 s each on 4 vCPUs (AMD EPYC).", "ωB97X-D3(BJ) relaxations of a cation, with its vibrations, and its single points in four functionals and with spin–orbit coupling, in PySCF, 2 runs (4 to 13 atoms): 17 to 491 s each on 4 vCPUs (AMD EPYC).", "ωB97X-D3(BJ) relaxations of an anion, with its vibrations, and its single points in four functionals and with spin–orbit coupling, in PySCF, 2 runs (4 to 13 atoms): 29 to 1,764 s each on 4 vCPUs (AMD EPYC).", "CCSD(T) in a quadruple-zeta basis, in PySCF, 3 runs (4 atoms): 9 to 14 s each on 4 vCPUs (AMD EPYC)."]}